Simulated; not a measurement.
{"title": "Selective deposition: Ru(EtCp)₂ [bis(ethylcyclopentadienyl)ruthenium] on a layer of the inhibitor toluidine [p-toluidine] on bare Ru(0001)", "layer": {"each_molecule_binds_by": "toluidine → C₇H₈N* + ½ H₂", "molecules_in_the_full_cell": 3, "molecules_per_nm2": 1.9, "note": "The layer is taken as given here, whether or not it would form and last at a process's temperature."}, "notation": "A star marks what is bound to the surface, and an inhibitor's group is written as its formula in square brackets.", "series": [{"series": "Selective deposition: Ru(EtCp)₂ [bis(ethylcyclopentadienyl)ruthenium] on a layer of toluidine [p-toluidine] on each surface", "what_changes": "the surface"}, {"series": "Selective deposition: each precursor on a layer of toluidine [p-toluidine] on bare Ru(0001)", "what_changes": "the precursor"}, {"series": "Selective deposition: Ru(EtCp)₂ [bis(ethylcyclopentadienyl)ruthenium] on a layer of each inhibitor on bare Ru(0001)", "what_changes": "the inhibitor"}], "method": {"slab": "The slab was cut from the bulk crystal, with 4 atomic layers. The lowest 2 are held at the bulk's places. Its pattern was then repeated in a wider cell. Learned potentials proposed the layer's packing. For this record DFT relaxed all but the 50 held atoms of the slab's 148 (Ru₁₀₀C₂₁H₂₄N₃), in a periodic cell of 13.49 by 13.49 Å at 120° (1.57 nm²) that is 30 Å high. Those atoms and that height are the full layer's.", "dft": "Plane-wave PAW DFT, with a cutoff of 510 eV (around which the plane waves fade out), a 2×2 mesh of k-points shifted from Γ by 0.5 and 0.5 of a step, Gaussian smearing of 0.2 eV and a dipole correction. Each gas is one molecule in a box, at the same cutoff. Structures were converged on r²SCAN+rVV10's own forces, to 0.05 eV/Å, or at worst 0.1, unless a doubt says otherwise, by our optimiser, in which a learned potential only chooses the next point. Each energy is then a single point with a search for lower electronic states, magnetic ones included. The values in optB88-vdW and rev-vdW-DF2 are such single points on r²SCAN+rVV10's structures, and not those methods' own minima or saddles.", "search": "The structures were proposed by the potential PET-MAD (PET-MAD-S 1.6, learned from r²SCAN without spin), with D3(BJ) added. For binding, the whole precursor was dropped on the layer from up to 32 starts, and the lowest were briefly annealed with the layer. A reaction's own start counts as bound too, unless the potential's way in to it has a hump that would hinder it. A lower start behind such a hump is noted, or listed as a reaction if it binds by over 1.8 eV. Each search's energies count from the lowest, in DFT, of a few forms of the layer alone, among them any lower one that it had itself made. These reactions were searched, unless a note says otherwise: the sort that is fastest on the clean face and up to two others, at the roomiest places that the layer leaves, and the likeliest of a few sorts of attack on the inhibitor. For each, the precursor was lowered into the layer from up to 32 starts, held with its bonds half made, and annealed. The lowest structures were climbed to saddles, or scanned along those bonds. Where the top was low, the precursor was also drawn back out by stages, to look for a higher point on its way in. DFT then converged the best path's top and its products, but didn't follow the path between them. A saddle has a negative curvature in DFT along the reacting bonds, and may have soft unstable motions besides. Where none was reached, the top is a structure that springs held, without the springs' energy, which can lie above or below the true saddle. Where the way in has a top too, the values are for the one whose free energy at 500 K is estimated to be higher, and each rate takes whichever is higher by its own method and temperature. A second learned potential also annealed some of the best structures, and its structure is used where DFT found that clearly lower. A lower pose or path, or another reaction altogether, may exist.", "states": "All of these are r²SCAN+rVV10's, unless a key names another method. An atom's number is its place in the cell, and a bonded neighbour is any atom within about 1.3 times the sum of the covalent radii, which at a saddle can be a mere contact. Energies count from the surface before the step, with any arriving gas far away. The dipole is the whole cell's, and is positive where its positive end is on top. The room above a site is the mean distance to the inhibitors' nearest heavy atom from points 1.5, 3 and 4.5 Å above it, each counted up to 6 Å. Positions are those of the precursor and the atoms that hold it, with the vacuum along +z.", "rates": "Rates are by transition-state theory, from each named method's energies on r²SCAN+rVV10's structures, with a value for each temperature. The spread is the range of the methods' logarithms. rev-vdW-DF2 and optB88-vdW are close kin, so their agreement shows little. Gases are ideal, with their translation, rigid rotation, symmetry number and spin. Estimated vibrations come from a rule of ours, which turns a gas's rigid motions into soft vibrations and is fitted to calculated ones, so their prefactors are only typical ones. On 919 calculated states, most of them outside that fit, it misses the free energy's thermal part by 12% on average (about 13-fold in a rate at 280 °C), and by far more with bulky ligands, so it's shifted to match a like calculated state where there is one. For a bulky precursor that is bonded or reacting on an insulator's layer, that shift instead comes from fits of ours to how tightly its structure is held, made on about 4,000 calculated states. With each face left out in turn, they miss those states' thermal part by 5% on average (about threefold in a rate at 250 °C). They're less sure in the most crowded states, and at a top that is no saddle. On a conductor's layer the same fits are used, and are less sure, since they were made on insulators. They're corrected there by half of their mean miss on the clean face, for that precursor or else for others. Every site is taken to cover 0.2 nm², to match the calculated one, to ignore its neighbours and to trap each molecule that strikes it while it's empty. Desorption follows from that by detailed balance. “At once” marks a constant over kT/h, about 10¹³ s⁻¹, where this theory fails and no spread is given. A reaction's rate is how fast an unreacted site is converted for good, if that were its only reaction. A product can fall back until its by-product leaves, or until a further step uses it up, which is assumed to take a second. Only the time that a site spends unreacted is counted, so a rate can exceed that step's. An H atom that splits off an arriving molecule on a metal is assumed not to return. The rate includes the wait for a molecule, so it can't exceed the collisions, and methods that all reach that limit may still differ on the barrier. Tunnelling, other conformers and a weakly bound molecule's free gliding are left out, so the spread isn't the whole error. These are single steps on an ideal face, and not rates of growth."}, "known_errors": ["This method's transition states missed our check against measurements: r²SCAN+rVV10 put 18 of 19, mostly of small molecules on silicon and metals, lower against the gas than experiments do, and was off by 0.38 eV on average (76% of their mean size, or 3.7 decades in a rate at 250 °C), and rev-vdW-DF2 by 0.30 eV (59%). A second check judged r²SCAN+rVV10's mean errors by pass marks that we fixed beforehand. Its measurements are mostly of small molecules, and its desorptions mostly of weakly bound ones, near 200 K. The 55 free-energy barriers to desorption from metals were 22% off, mostly too high, which passes, but is no better than guessing one value for all (rev-vdW-DF2 was 30% off, mostly too low, and misses). Without Au and Ag r²SCAN+rVV10's error is 32%, which would miss. The 31 on bare oxides and graphite were 18% off, which passes (rev-vdW-DF2 was 29% off, and misses). The 20 prefactors of desorption were 1.5 decades off, mostly too high, which only just passes, but is no better than guessing one value for all. The 16 free-energy barriers to a first reaction on metals were 26% off, mostly too low, which misses (rev-vdW-DF2 was 26% off, mostly too low, and misses). The 14 free-energy barriers to a layer's decomposition on metals were 51% off, mostly too high, which misses, and is no better than guessing one value for all (rev-vdW-DF2 was 50% off, and misses). The worst was four times too high, in a perfect layer that left its fragments no free site, and 3 more layers gave no value. The 10 chances that a precursor reacts at a collision were 4.2 decades off, too high in 8, which misses, and is no better than guessing one value for all (rev-vdW-DF2 was 4.0 decades off, too high in 8, and misses). About half of those references are our estimates from the dose that saturates a face, whereas the calculation is for its best site. The 12 chances that H₂ or CH₄ reacts at a collision with a metal were 1.6 decades off, too high in 12, which passes (rev-vdW-DF2 was 1.0 decades off, too high in 10, and passes). The 43 full layers' densities were 27% off, which misses. On metals the outcome was right for 42 of 43 molecules that react on heating, and 18 of 27 that leave whole, which misses. Another 5 of its slowest cases hadn't ended. No rate was checked for a precursor of Mo, Ru or Hf, on a native oxide, or for any precursor on a layer.", "The layer is one packing in a small periodic cell, on an ideal slab, and a missing molecule repeats in every cell. A real layer has a range of gaps, and boundaries and dirt, and can spread aside to make room. A co-reactant can also change it, as by hydrolysing a silane's remaining ligands. So these numbers don't say whether a real film grows. No barrier in a layer has been checked against a measurement.", "Forty cases on layers were searched again, from another seed and with twice the effort. In r²SCAN+rVV10, 76 bound states moved by 0.06 eV on average (5% of the binding), and three were lower by 0.2 to 0.9 eV. 126 reactions' tops moved by 0.15 eV (13% of their mean distance from the gas's level): 12 were lower by 0.2 to 1.3 eV, and 14 higher by 0.2 to 1.0. So the fastest rate at 250 °C moved over a hundredfold on 17 of 75 faces. Both searches share their potentials and their rules for sites, and can miss the same path.", "Outside the rates, energies are electronic ones, extrapolated to no smearing, with no zero-point, thermal or entropy terms and no spin–orbit coupling. They hold for this slab and coverage, and the slab's size wasn't varied for this case.", "These are calculated steps on ideal slabs, and no forecast of whether or where a film grows, even where the methods agree. A rule that we built on such steps called 22 of 50 published cases of selective deposition rightly (44%), where always saying “no selectivity” gets 25."], "on_the_full_layer": {"the_layer_alone": {"room_above_the_roomiest_site_Å": 3.1, "work_function_eV": 3.59, "dipole_e_Å": 1.34}, "binding": {"value": {"quantity": "adsorption energy of the whole precursor, which is negative where it binds", "eV": {"r²SCAN+rVV10": -0.88, "optB88-vdW": -1.02, "rev-vdW-DF2": -0.75}, "agreement": "The slab's 3 methods with dispersion agree on the sign, and span 0.27 eV, or 31% of r²SCAN+rVV10's value."}, "held_by": "no bond or hydrogen bond, going by distances", "shortest_distances_Å": {"its H to an inhibitor's H": 2.15}, "height_of_its_Ru_above_the_undisturbed_layer's_highest_heavy_atom_Å": 3.2, "bader_charge_of_the_bound_molecule_e": -0.01}, "reactions": [{"sort": "scission of one of its C–H bonds", "equation": "Ru(EtCp)₂ → C₁₄H₁₇Ru* + H*, by C–H scission", "outcome": "DFT converged a saddle, which in the learned potential leads from the whole precursor to the products. On the way in between the inhibitors, the potential found no hump that lay above both its own top of the reaction and a level 1.1 eV under the gas.", "values": [{"quantity": "energy of the saddle, from the layer and the gas apart", "eV": {"r²SCAN+rVV10": 0.8, "optB88-vdW": 0.94, "rev-vdW-DF2": 1.08}, "agreement": "The slab's 3 methods with dispersion agree on the sign, and span 0.28 eV, or 35% of r²SCAN+rVV10's value."}, {"quantity": "barrier, from the bound precursor to the saddle", "eV": {"r²SCAN+rVV10": 1.68, "optB88-vdW": 1.97, "rev-vdW-DF2": 1.83}, "agreement": "The slab's 3 methods with dispersion span 0.29 eV, or 17% of r²SCAN+rVV10's value."}, {"quantity": "that top less the same reaction's on the clean face, each from its own reactants apart, in its own cell and at its own best site, which needn't be the same one", "eV": {"r²SCAN+rVV10": 3.74, "optB88-vdW": 3.35, "rev-vdW-DF2": 3.6}, "agreement": "The slab's 3 methods with dispersion agree on the sign, and span 0.39 eV, or 10% of r²SCAN+rVV10's value."}, {"quantity": "reaction energy with all the products on the surface, from the layer and the gas apart", "eV": {"r²SCAN+rVV10": 0.22, "optB88-vdW": 0.4, "rev-vdW-DF2": 0.54}, "agreement": "The slab's 3 methods with dispersion agree on the sign, and span 0.32 eV, or 145% of r²SCAN+rVV10's value."}], "states": [{"state": "the reaction's top", "energy_eV": 0.8, "lengths_Å": {"C155–H164": 1.53, "H164–Ru83": 2.53, "C155–Ru88": 2.17}, "height_of_its_Ru_above_the_undisturbed_layer's_highest_heavy_atom_Å": 1.4, "bonded_neighbours_Å": {"Ru83": "9 Ru at 2.55 to 2.74", "Ru88": "H164 1.67, C155 2.17, 9 Ru at 2.66 to 2.79", "C155": "C154 1.44, C156 1.44, Ru88 2.17, Ru149 2.35", "H164": "Ru88 1.67"}, "bader_charges_e": {"Ru83": 0.03, "Ru88": 0.07, "C155": -0.24, "H164": -0.02}, "work_function_eV": 3.22, "dipole_e_Å": 1.65}, {"state": "the products on the surface", "energy_eV": 0.22, "lengths_Å": {"C155–H164": 2.64, "H164–Ru83": 1.9, "C155–Ru88": 2.16}, "height_of_its_Ru_above_the_undisturbed_layer's_highest_heavy_atom_Å": 1.4, "bonded_neighbours_Å": {"Ru83": "H164 1.90, 9 Ru at 2.57 to 2.73", "Ru88": "H164 1.84, C155 2.16, 9 Ru at 2.62 to 2.84", "C155": "C156 1.45, C154 1.45, Ru88 2.16, Ru149 2.37", "H164": "Ru88 1.84, Ru84 1.87, Ru83 1.90"}, "bader_charges_e": {"Ru83": 0.08, "Ru88": 0.19, "C155": -0.28, "H164": -0.26}, "work_function_eV": 3.36, "dipole_e_Å": 1.52}], "positions_Å": {"the reaction's top": "Ru83 5.37 3.13 12.29; Ru88 4.09 5.47 12.56; Ru149 5.09 4.89 16.67; C150 5.24 7.01 16.59; C151 6.48 6.47 16.13; C152 7.84 6.76 16.72; C153 7.89 7.99 17.61; C154 6.17 5.74 14.93; C155 4.78 5.89 14.58; C156 4.21 6.63 15.68; H157 5.11 7.65 17.46; H158 8.21 5.89 17.27; H159 8.55 6.89 15.89; H160 7.62 8.89 17.06; H161 8.90 8.14 18.00; H162 7.22 7.90 18.46; H163 6.88 5.12 14.38; H164 4.20 4.60 13.98; H165 3.18 6.91 15.81; C166 5.99 3.53 18.16; C167 5.04 4.39 18.80; C168 5.29 5.32 19.95; C169 6.77 5.52 20.27; C170 3.77 4.11 18.21; C171 3.93 3.08 17.24; C172 5.31 2.73 17.20; H173 7.05 3.49 18.37; H174 4.82 6.28 19.75; H175 4.78 4.91 20.83; H176 7.32 5.87 19.40; H177 7.22 4.58 20.60; H178 6.90 6.25 21.07; H179 2.84 4.59 18.49; H180 3.15 2.63 16.66; H181 5.74 1.95 16.59"}}, {"sort": "an attack at the inhibitor's own N–H", "equation": "[C₇H₇N]H* + Ru(EtCp)₂ → [C₇H₇N]Ru(EtCp)* + EtCpH"}], "not_searched": ["The clean face's reaction Ru(EtCp)₂ → Ru(EtCp)* + EtCp* wasn't searched here."], "rates": {"celsius": [150, 250, 350], "gas_pressure_Pa": 10, "log10_collisions_with_a_site_per_second": [4.2, 4.1, 4.1], "the_whole_molecule": {"vibrations": "estimated", "entropy_of_adsorption_J_per_mol_K_at_250_C_and_1_bar": -198, "desorption": {"log10_prefactor_per_second_at_250_C": 18.2, "arrhenius_activation_energy_eV_at_250_C": {"r²SCAN+rVV10": 0.77, "rev-vdW-DF2": 0.64, "optB88-vdW": 0.91}, "log10_rate_constant_per_second": {"r²SCAN+rVV10": [9.1, 10.8, 12.0], "rev-vdW-DF2": [10.6, 12.1, 13.1], "optB88-vdW": [7.4, 9.5, 10.9], "spread": [3.2, 2.6, 2.2]}}, "log10_share_of_sites_taken_if_it_did_not_react": {"r²SCAN+rVV10": [-4.9, -6.7, -7.9], "rev-vdW-DF2": [-6.4, -8.0, -9.0], "optB88-vdW": [-3.2, -5.4, -6.8], "spread": [3.2, 2.6, 2.2]}}, "reactions": [{"equation": "Ru(EtCp)₂ → C₁₄H₁₇Ru* + H*, by C–H scission", "note": "By r²SCAN+rVV10 at 150 °C its H could return within a second, so its rate holds only if that H is carried off.", "vibrations": "estimated", "over_its_transition_state_from_the_bound_molecule": {"log10_prefactor_per_second_at_250_C": 12.1, "arrhenius_activation_energy_eV_at_250_C": {"r²SCAN+rVV10": 1.47, "rev-vdW-DF2": 1.63, "optB88-vdW": 1.76}, "log10_rate_constant_per_second": {"r²SCAN+rVV10": [-5.5, -2.1, 0.2], "rev-vdW-DF2": [-7.3, -3.6, -1.1], "optB88-vdW": [-8.9, -4.9, -2.2], "spread": [3.4, 2.8, 2.4]}}, "log10_reverse_rate_constant_per_second": {"r²SCAN+rVV10": [6.1, 7.4, 8.2], "rev-vdW-DF2": [6.5, 7.7, 8.5], "optB88-vdW": [6.5, 7.7, 8.5], "spread": [0.4, 0.3, 0.3]}, "log10_chance_that_a_colliding_molecule_reacts_before_it_leaves": {"r²SCAN+rVV10": [-14.5, -13.0, -11.8], "rev-vdW-DF2": [-17.9, -15.7, -14.1], "optB88-vdW": [-16.3, -14.4, -13.0], "spread": [3.4, 2.7, 2.3]}, "log10_rate_per_site_per_second_if_it_were_the_only_reaction": {"r²SCAN+rVV10": [-10.3, -8.8, -7.7], "rev-vdW-DF2": [-13.7, -11.6, -10.0], "optB88-vdW": [-12.1, -10.2, -8.9], "spread": [3.4, 2.8, 2.3]}}, {"equation": "[C₇H₇N]H* + Ru(EtCp)₂ → [C₇H₇N]Ru(EtCp)* + EtCpH, where the inhibitor's group is in square brackets", "vibrations": "estimated", "over_its_transition_state_from_the_bound_molecule": {"log10_prefactor_per_second_at_250_C": 13.3, "log10_rate_constant_per_second": {"r²SCAN+rVV10": [-22.1, -15.4, -10.8], "rev-vdW-DF2": [-19.7, -13.4, -9.1], "optB88-vdW": [-18.3, -12.3, -8.2], "spread": [3.8, 3.1, 2.6]}}, "log10_rate_per_site_per_second_if_it_were_the_only_reaction": {"r²SCAN+rVV10": [-27.0, -22.1, -18.7], "rev-vdW-DF2": [-26.2, -21.4, -18.1], "optB88-vdW": [-21.5, -17.6, -15.0], "spread": [5.5, 4.5, 3.7]}}]}}, "on_the_layer_with_one_molecule_missing": {"the_layer_alone": {"room_above_the_roomiest_site_Å": 5.0, "work_function_eV": 3.94, "dipole_e_Å": 1.06}, "binding": {"value": {"quantity": "adsorption energy of the whole precursor, which is negative where it binds", "eV": {"r²SCAN+rVV10": -2.36, "optB88-vdW": -1.93, "rev-vdW-DF2": -1.95}, "agreement": "The slab's 3 methods with dispersion agree on the sign, and span 0.43 eV, or 18% of r²SCAN+rVV10's value."}, "held_by": "bonding of its Ru to the face's Ru and bonding of its C to the face's Ru", "shortest_distances_Å": {"its Ru to the face's Ru": 2.53, "its C to the face's Ru": 2.11}, "height_of_its_Ru_above_the_undisturbed_layer's_highest_heavy_atom_Å": -0.7, "bader_charge_of_the_bound_molecule_e": -0.47}, "reactions": [{"sort": "scission of one of its C–H bonds", "equation": "Ru(EtCp)₂ → C₁₄H₁₇Ru* + H*, by C–H scission"}], "not_searched": ["No further reaction was searched, since in the learned potential the precursor reacts freely with the face itself."], "rates": {"celsius": [150, 250, 350], "gas_pressure_Pa": 10, "log10_collisions_with_a_site_per_second": [4.2, 4.1, 4.1], "the_whole_molecule": {"vibrations": "estimated", "entropy_of_adsorption_J_per_mol_K_at_250_C_and_1_bar": -205, "desorption": {"log10_prefactor_per_second_at_250_C": 18.6, "arrhenius_activation_energy_eV_at_250_C": {"r²SCAN+rVV10": 2.34, "rev-vdW-DF2": 1.93, "optB88-vdW": 1.91}, "log10_rate_constant_per_second": {"r²SCAN+rVV10": [-9.3, -3.9, -0.3], "rev-vdW-DF2": [-4.4, 0.0, 3.0], "optB88-vdW": [-4.1, 0.2, 3.2], "spread": [5.2, 4.1, 3.5]}}, "log10_share_of_sites_taken_if_it_did_not_react": {"r²SCAN+rVV10": [0.0, 0.0, 0.0], "rev-vdW-DF2": [0.0, 0.0, 0.0], "optB88-vdW": [0.0, 0.0, 0.0], "spread": [0.0, 0.0, 0.0]}}, "reactions": [{"equation": "Ru(EtCp)₂ → C₁₄H₁₇Ru* + H*, by C–H scission"}]}}, "run_times": ["annealing of the layer with the learned potential PET-MAD and D3(BJ), 2 runs (132 to 148 atoms): 364 to 415 s each on 16 vCPUs (AMD EPYC).", "search for the precursor's poses on the layer with the learned potential PET-MAD and D3(BJ), 2 runs (165 to 181 atoms): 733 to 856 s each on 16 vCPUs (Intel Xeon).", "search for the precursor's reaction in the layer with the learned potential PET-MAD and D3(BJ), 3 runs (165 to 181 atoms): 2,014 to 4,601 s each on 16 vCPUs (AMD EPYC, Intel Xeon).", "r²SCAN+rVV10 relaxation of a molecule in the DFT code, with the learned potential PET-MAD choosing the steps (33 atoms): 253 s on 16 vCPUs (AMD EPYC).", "r²SCAN+rVV10 single point of a molecule in the DFT code, with a search for lower electronic states (33 atoms): 33 s on 16 vCPUs (AMD EPYC).", "r²SCAN+rVV10 relaxation, with the learned potential PET-MAD choosing the steps, 14 runs (132 to 181 atoms): 109 to 1,466 s each on 16 vCPUs (AMD EPYC, Intel Xeon).", "anneals by molecular dynamics, and relaxations with a learned potential, and not DFT, 7 runs (165 to 181 atoms): 133 to 190 s each on one shared H100.", "r²SCAN+rVV10 single point, with a search for lower electronic states, 11 runs (132 to 181 atoms): 1,757 to 5,956 s each on 16 vCPUs (AMD EPYC, Intel Xeon).", "r²SCAN+rVV10 search for a saddle in the DFT code, with the learned potential PET-MAD choosing the steps, 5 runs (165 to 181 atoms): 537 to 1,978 s each on 16 vCPUs (AMD EPYC, Intel Xeon).", "r²SCAN+rVV10 relaxation of a molecule in the DFT code, with the learned potential PET-MAD choosing the steps (17 atoms): 179 s on 8 vCPUs (Intel Xeon).", "r²SCAN+rVV10 single point of a molecule in the DFT code, with a search for lower electronic states (17 atoms): 286 s on 8 vCPUs (Intel Xeon).", "rev-vdW-DF2 single point, with a search for lower electronic states, 11 runs (132 to 181 atoms): 1,077 to 3,370 s each on 16 vCPUs (Intel Xeon).", "optB88-vdW single point, with a search for lower electronic states, 11 runs (132 to 181 atoms): 995 to 3,350 s each on 16 vCPUs (AMD EPYC, Intel Xeon).", "rev-vdW-DF2 single point of a molecule in the DFT code, with a search for lower electronic states (33 atoms): 31 s on 16 vCPUs (Intel Xeon).", "optB88-vdW single point of a molecule in the DFT code, with a search for lower electronic states (33 atoms): 23 s on 16 vCPUs (AMD EPYC).", "rev-vdW-DF2 single point of a molecule in the DFT code, with a search for lower electronic states (17 atoms): 34 s on 8 vCPUs (Intel Xeon).", "optB88-vdW single point of a molecule in the DFT code, with a search for lower electronic states (17 atoms): 35 s on 8 vCPUs (Intel Xeon)."]}